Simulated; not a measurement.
{"formula": "Ni2Si", "space_group": "Pnma", "property": "the elastic constants, and the bulk, shear and Young's moduli, in HSE06", "method": {"name": "small strains in HSE06, starting from the crystal as relaxed in HSE06", "program": "dft", "run_in": "HSE06", "as_run": ["The DFT code strained the relaxed crystal in HSE06. Its stresses are corrected for a coarse k-mesh by runs of r²SCAN. r²SCAN has next to no gap there, so that correction is rough."], "by_quantity": ["bulk modulus: HSE06, Hill's mean"], "in_general": "The crystal is relaxed in HSE06, with D3 dispersion if its ground state is in HSE06+D3 or has layers, chains or molecules, and strained slightly along each independent direction, in its magnetic order. Each cell's atoms are relaxed on a coarse k-mesh, and r²SCAN's change of stress on a fine one corrects for that, except in magnetic, correlated or nearly gapless insulators. The moduli are Hill's means at 0 K. The DFT code relaxes the crystal and each strained cell's atoms, and gives the stresses. Our own scripts combine them and fit the constants."}, "caution": "Some of these results are doubtful; see the notes after them.", "structure": {"cell": {"a": 5.1, "b": 3.638, "c": 6.925}, "sites": [["Ni", "4c", 0.0397, 0.25, 0.1953], ["Ni", "4c", 0.1626, 0.25, 0.5614], ["Si", "4c", 0.223, 0.25, 0.883]], "relaxed_in": "HSE06", "starting_structure": "a measured one from the Crystallography Open Database"}, "values": {"bulk_modulus_in_HSE06_in_GPa": 199, "shear_modulus_in_HSE06_in_GPa": 67, "Young's_modulus_in_HSE06_in_GPa": 181}, "notes_on_the_results": {"notes": ["The DFT code strained the relaxed crystal in HSE06. Its stresses are corrected for a coarse k-mesh by runs of r²SCAN. r²SCAN has next to no gap there, so that correction is rough.", "Elastic constants in GPa (atoms relaxed under strains of about 2%, x along a and y in the plane of a and b): C₁₁ = 187, C₁₂ = 182, C₁₃ = 160, C₂₂ = 356, C₂₃ = 165, C₃₃ = 369, C₄₄ = 64.3, C₅₅ = 71.7, C₆₆ = 98.4.", "A polycrystal, by Hill's mean: bulk modulus 199 GPa, shear modulus 67.1 GPa, Young's modulus 181 GPa, Poisson's ratio 0.35.", "With 108 k-points on the coarse mesh in place of 90, the bulk and shear moduli are 201 and 70.1 GPa, and single strains' stiffnesses move by up to 22%.", "Held at the hybrid's lattice and not its own, and with its atoms relaxed, r²SCAN gives a bulk modulus of 195 GPa and a shear modulus of 64.8 GPa."], "on_the_method": {"caveats": ["With 108 k-points on the coarse mesh in place of 90, the bulk and shear moduli are 201 and 70.1 GPa, and single strains' stiffnesses move by up to 22%."]}}, "run_times": {"this_calculation": ["r²SCAN relaxation in a fixed cell for the elastic constants, 7 runs (12 atoms, 1,584 k-points, 5 steps): 91 s to 4.7 min each on 16 vCPUs, summing to 22 min.", "HSE06 relaxation in a fixed cell for the elastic constants, 6 runs (12 atoms, 90 k-points): from 2.6 min to 13 min (both of those: 5 steps) on 16 vCPUs (AMD EPYC), summing to 28 min.", "r²SCAN single point for the elastic constants, 12 runs (12 atoms): from 15 s to 23 s (both of those: 90 k-points) on 4 vCPUs, summing to 3.5 min.", "r²SCAN single point for the elastic constants, 6 runs (12 atoms, 1,584 k-points): 26 to 92 s each on 16 vCPUs, summing to 4.3 min.", "HSE06 single point for the elastic constants, 6 runs (12 atoms, 108 k-points): 77 s to 2.3 min each on 16 vCPUs, summing to 11 min.", "Together these used 18 vCPU-hours."]}}